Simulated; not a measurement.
{"formula": "Ag2InF6", "space_group": "P4_2/mnm", "property": "magnetic ordering temperature, exchange couplings and magnons", "method": {"name": "r²SCAN linear response, with a classical Monte Carlo", "program": "The DFT code and UppASD 6.0.2"}, "notes": ["These values belong to the calculated collinear order, which may well not be the real one, and another order would have others.", "The spins are turned slightly, with all the electrons free to relax, and the energy is mapped on E = −Σ J e·e over pairs of unit vectors, so a positive J favours parallel spins.", "The Curie–Weiss temperature is much rougher than an ordering temperature, and can have the wrong sign where couplings compete.", "A coupling's neighbours are the number of such pairs that an atom of its first site has, on average.", "The remaining notes are on the crystal's structure and ground state.", "Without a U, r²SCAN can turn an insulating oxide or halide with moments into a metal.", "r²SCAN can give a metal moments that are too large, or that the real one lacks, and can choose the wrong order."], "caution": "Some of these results are doubtful; see the notes after them.", "values": {"curie_temperature_K": 101, "mean_field_temperature_K": 135, "curie_weiss_temperature_K": 135, "model_keeps_the_order": true, "magnon_bandwidth_meV": 239, "spin_wave_stiffness_meV_Å2": 439, "exchange_stiffness_pJ_per_m": 1.3, "mean_spins_with_what_they_induce_μB": {"Ag": 0.5}, "chief_couplings": [{"pair": "Ag–Ag", "distance_Å": 3.55, "neighbours": 1, "J_meV": 4.89}, {"pair": "Ag–Ag", "distance_Å": 4.0, "neighbours": 4, "J_meV": 5.49}, {"pair": "Ag–Ag", "distance_Å": 6.17, "neighbours": 4, "J_meV": 1.16}, {"pair": "Ag–Ag", "distance_Å": 6.43, "neighbours": 4, "J_meV": -0.18}, {"pair": "Ag–Ag", "distance_Å": 6.43, "neighbours": 4, "J_meV": -0.13}, {"pair": "Ag–Ag", "distance_Å": 7.13, "neighbours": 2, "J_meV": 3.55}, {"pair": "Ag–Ag", "distance_Å": 7.13, "neighbours": 2, "J_meV": -0.15}, {"pair": "Ag–Ag", "distance_Å": 7.97, "neighbours": 2, "J_meV": -0.31}, {"pair": "Ag–Ag", "distance_Å": 7.97, "neighbours": 2, "J_meV": -0.03}]}, "structure": {"cell": {"a": 5.043, "c": 10.711}, "sites": [["Ag", "4e", 0, 0, 0.3343], ["In", "2a", 0, 0, 0], ["F", "4f", 0.2874, 0.2874, 0], ["F", "8j", 0.308, 0.308, 0.3498]], "relaxed_in": "r²SCAN", "starting_structure": "a calculated one from the Alexandria database"}, "ground_state": {"method": "r²SCAN", "program": "dft", "energy_above_hull_meV_per_atom": 27, "magnetic_order": "ferromagnetic"}, "notes_on_the_results": {"notes": ["An oxide or a halide without a gap is often a false metal, whose couplings can be far from the real crystal's.", "In this calculation it is a metal. Divalent silver is like divalent copper, for which KCuF₃ came out over four times too warm, and it has hardly been tested here.", "All of one atom's couplings add up to: Ag +35.0 meV. The model fades them out between 12 and 24 Å, and each sum is of the faded ones, though the chief couplings are given whole.", "In the model this order is stable against every small turn, so no spiral, canting or other order lies lower.", "Moments this small change their size as they turn, which the model leaves out, so the temperatures may be wrong by a factor of two or more.", "The magnons are from linear spin-wave theory without anisotropy. Their stiffness is the geometric mean of three principal values that run from 270 to 560 meV Å². The higher magnons would be broadened by the electrons' spin flips. The model holds these small moments at a fixed size, so its magnons may be far off.", "The response is on a k-mesh of 432 points, with a smearing of 0.1 eV.", "A metal's distant couplings converge slowly. In our test on 142 metals of up to 16 atoms, by the force theorem, a k-mesh 1.5 times as fine, with the couplings faded out by 36 Å, changed the mean-field temperature by a median 1%. It changed those stiffnesses and magnon speeds that we would give as values by a median 3%, and one in ten by over 14%, and it reversed the order's stability against small turns in 9 of the metals."]}, "run_times": {"this_property": ["r²SCAN single point with exchange couplings (18 atoms, 432 k-points, spin-polarised): 5.8 min on 16 vCPUs (Intel Xeon).", "UppASD, classical Heisenberg Monte Carlo temperature scan with the model's ground state and spin waves (4 spins and 1,704 couplings per cell, supercells of some thousands of spins): 4.7 min on 2 vCPUs (AMD EPYC).", "Together these used 1.7 vCPU-hours."]}}